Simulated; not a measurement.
{"formula": "Cu3PS4", "space_group": "Pmn2_1", "property": "electric field gradients and quadrupole couplings", "method": {"name": "r²SCAN", "program": "dft", "known_error": "In our tests on 74 crystals, 83 quadrupole couplings of various elements lay typically 10% from the measured ones, and within 25% four times in five, though small ones can be far off."}, "notes": ["The gradients are for atoms at rest. Vzz is the tensor's principal value of largest size. A coupling is the size of eQVzz/h, for the isotope's tabulated quadrupole moment Q (Stone, IAEA, INDC(NDS)-0833, 2021). A site's number counts its element's sites in the structure's order.", "The remaining notes are on the crystal's structure and ground state.", "r²SCAN puts Cu's and Ag's filled d levels too high, so such a compound's gap is typically 0.6 to 1.1 eV too narrow, and can close."], "caution": "Some of these results are doubtful; see the notes after them.", "values": {"sites": {"Cu1": {"Vzz_1e21_V_per_m2": 2.2, "asymmetry": 0.11, "Vzz_axis": "at 66° to its shortest bond (to S)", "isotope": "63Cu", "quadrupole_coupling_size_MHz": 11.7, "highest_NQR_line_MHz": 5.88}, "Cu2": {"Vzz_1e21_V_per_m2": 2.44, "asymmetry": 1.0, "isotope": "63Cu", "quadrupole_coupling_size_MHz": 13.0, "highest_NQR_line_MHz": 7.51}, "P": {"Vzz_1e21_V_per_m2": 0.22, "asymmetry": 0.57}, "S1": {"Vzz_1e21_V_per_m2": 17.7, "asymmetry": 0.16, "isotope": "33S", "quadrupole_coupling_size_MHz": 29.6, "highest_NQR_line_MHz": 14.9}, "S2": {"Vzz_1e21_V_per_m2": 18.7, "asymmetry": 0.03, "isotope": "33S", "quadrupole_coupling_size_MHz": 31.4, "highest_NQR_line_MHz": 15.7}, "S3": {"Vzz_1e21_V_per_m2": 17.0, "asymmetry": 0.02, "isotope": "33S", "quadrupole_coupling_size_MHz": 28.5, "highest_NQR_line_MHz": 14.3}}}, "structure": {"cell": {"a": 7.219, "b": 6.291, "c": 6.039}, "sites": [["Cu", "2a", 0, 0.1514, 0], ["Cu", "4b", 0.247, 0.3248, 0.4923], ["P", "2a", 0, 0.8256, 0.5026], ["S", "2a", 0, 0.1355, 0.6231], ["S", "2a", 0, 0.8213, 0.1581], ["S", "4b", 0.2372, 0.668, 0.6182]], "relaxed_in": "r²SCAN", "starting_structure": "a measured one from the Crystallography Open Database"}, "ground_state": {"method": "r²SCAN", "program": "dft", "energy_above_hull_meV_per_atom": 0, "magnetic_order": "none"}, "notes_on_the_results": {"notes": ["By Löwdin's projections, Cu1's d orbitals hold 9.80 electrons, and dxy + dx²−y² − (dxz + dyz)/2 − dz² is +0.01, with z along the axis of Vzz; Cu2's d orbitals hold 9.79 electrons, and dxy + dx²−y² − (dxz + dyz)/2 − dz² is +0.02, with z along the axis of Vzz. These counts move charge from anions to cations, so they compare only between sites with like neighbours, and to about 0.03 electron. A positive imbalance makes Vzz more positive, but uneven p orbitals, which aren't counted, often outweigh it.", "Where the asymmetry is near 1, Vzz's sign and axis say little."]}, "run_times": {"this_property": ["r²SCAN single point with electric field gradients (16 atoms, 150 k-points): 34 s on 4 vCPUs (AMD EPYC).", "r²SCAN single point (16 atoms, 150 k-points): 36 s on 4 vCPUs (AMD EPYC).", "Together these used 4.7 vCPU-minutes."]}}